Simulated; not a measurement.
{"formula": "NaNO3", "space_group": "R-3c", "property": "refractive index and optical absorption", "method": {"name": "r²SCAN by independent particles, moved to HSE06's gap, without excitons, local fields, phonons or spin–orbit coupling", "program": "dft", "known_error": "In our tests on 54 crystals with direct gaps over 1.2 eV, it missed the refractive index measured below the gap by 3% on average, while Abbe numbers were about a quarter too high, and absorption near the edge was often only half the measured."}, "notes": ["Local fields, which are strong in a molecule or a molecular ion, would lower the index most along its bonds, and can halve the birefringence.", "The nitrate ion also absorbs light near 4.1 eV, by an excitation within the ion, which a band gap leaves out (in water at 303 nm: Holliman et al., 2017, Sci. Rep. 7, 11105).", "The remaining notes are on the crystal's structure and ground state.", "The gap in r²SCAN is typically 20 to 30% too narrow, by our tests."], "values": {"refractive_index_at_long_wavelengths": 1.56, "electronic_permittivity": 2.43, "refractive_index_at_589_nm": 1.58, "refractive_index_at_589_nm_by_polarisation": {"across c": 1.68, "along c": 1.35}, "birefringence_at_long_wavelengths": 0.309, "birefringence_at_589_nm": 0.331, "abbe_number": 40, "onset_of_direct_absorption_at_1_per_μm_eV": 5.71, "onset_above_band_gap_eV": 0.56, "onset_of_direct_absorption_at_10_per_μm_eV": 6.36, "direct_absorption_at_589_nm_per_μm": 0, "efficiency_of_an_ideal_solar_cell_0.5_μm_thick_by_direct_absorption_percent": 0.0}, "measured": ["The measured refractive index is 1.336, for visible light polarised along c (quoted by Fleischer et al., U.S. Geological Survey Bulletin 1627, 1984).", "The measured refractive index is 1.587, for visible light polarised in the basal plane (quoted by Fleischer et al., U.S. Geological Survey Bulletin 1627, 1984).", "An index that is measured with visible or near-infrared light lies above its long-wavelength limit, and the more so the nearer the light is to the gap.", "Measured: refractive index 1.5 (nitratine, at 589 nm, mean refractive index).", "Measured: refractive index 1.5854 (nitratine, single crystal, at 589 nm, in the basal plane, 293 K).", "Measured: refractive index 1.336 (soda niter, single crystal, at 589 nm, along c).", "Measured: refractive index 1.5874 (calcite type, single crystal, at 589 nm, in the basal plane, 290 K).", "Measured: refractive index 1.336 (trigonal, at 589 nm, along c, 298 K).", "Measured: refractive index 1.5848 (single crystal, at 589 nm, in the basal plane, 293 K).", "Measured: refractive index 1.336 (soda nitre, at 589 nm, along c, 293 K).", "Measured: size of the birefringence 0.251 (soda-niter, single crystal, at 589 nm).", "Measured: size of the birefringence 0.25 (single crystal, green light, optically negative)."], "structure": {"cell": {"a": 5.075, "c": 16.39}, "sites": [["Na", "6b", 0, 0, 0], ["N", "6a", 0, 0, 0.25], ["O", "18e", 0.2466, 0, 0.25]], "relaxed_in": "r²SCAN", "starting_structure": "a measured one from the Crystallography Open Database"}, "ground_state": {"method": "r²SCAN", "program": "dft", "energy_above_hull_meV_per_atom": 0, "magnetic_order": "none"}, "notes_on_the_results": {"notes": ["Every transition is moved up by 1.52 eV, which makes the least direct gap 5.45 eV, as in HSE06. The band gap in HSE06 is 5.16 eV, and without phonons nothing is absorbed between the two.", "The transition across r²SCAN's least direct gap, at Γ, is forbidden or nearly so: its Kane energy 2|p|²/m is under 0.01 eV. The first transition at that point whose mean Kane energy is 1 eV or more lies 0.83 eV higher.", "Some polarisation reaches 1 per μm at 5.67 eV, and each has done so by 6.27 eV. But they don't all reach it at once until 6.91 eV. By axis, it is first reached at 6.26 eV across c and 5.67 eV along c.", "Up to 12 eV, the mean ε₂, smoothed, has a peak of 5.2 at 7.1 eV.", "The onsets share the error of HSE06's gap. In our tests on crystals other than halides to which it gave 4 to 6 eV, HSE06 missed 14 measured band gaps by 0.4 eV on average, nearly always too narrow, and 28 edges of absorption by as much, either way."]}, "run_times": {"this_property": ["HSE06 single point with band energies (10 atoms, 50 k-points, bands at 3 k-points): 10 s on 16 vCPUs (AMD EPYC).", "r²SCAN single point with independent-particle optics, 2 runs (10 atoms, 196 k-points): 7 s (1 k-point for the optics, 17 empty bands) and 98 s (29 empty bands) on 4 vCPUs (AMD EPYC).", "Together these used 9.7 vCPU-minutes."]}}